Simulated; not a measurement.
{"formula": "La2Ir4InSn3", "space_group": "P-4m2", "property": "optical response and colour of a metal", "method": {"name": "r²SCAN", "program": "dft", "known_error": "In our tests on 21 metals, its reflectance near 633 nm missed the measured one by 4 percentage points in the median, but by 19 to 28 in copper, TiN and AuAl₂, and in an earlier test by 38 in VN."}, "notes": ["The spectrum is that of independent particles, without local fields or spin–orbit coupling. The free electrons' damping isn't calculated, but taken as 0.1 eV. The transitions between bands are smeared by 0.1 eV, and their lifetimes, which would smooth peaks and dips, are left out.", "A reflectance is a flat surface's at normal incidence, and the colour is that of its mirror reflection in daylight. They and ε are means over polarisations. The film is free-standing and has that mean ε, and the sunlight is AM1.5G. The sphere is far smaller than the wavelength, and a value for a range is a mean over photon energy.", "r²SCAN misplaces the f levels of La, so the transitions from or to them are unreliable.", "The lowest plasmon is taken as the first energy at which ε₁ rises through zero with an ε₂ under 2, or under 5 if that zero is sharp. The strongest peak of energy loss can lie far higher. Over 8 eV ε₁ often grazes zero, so the plasmon can be many eV wide, and another zero could have counted. Its energy hasn't been tested against measurement."], "values": {"unscreened_plasma_energy_of_free_electrons_eV": 3.67, "least_unscreened_plasma_energy_over_polarisations_eV": 2.83, "polarisation_of_plasmon_and_onset": "across c", "lowest_plasmon_eV": 13.78, "interband_onset_eV": null, "reflectance_percent": {"450 nm": 49, "550 nm": 50, "633 nm": 49, "650 nm": 49}, "permittivity_at_633_nm": {"ε1": 2.1, "ε2": 17}, "interband_ε2": {"0.5 eV": 37, "0.75 eV": 42, "1 eV": 30, "1.25 eV": 26, "1.5 eV": 20, "2 eV": 17, "3 eV": 12, "5 eV": 8.4}, "colour_CIELAB": {"L*": 76, "a*": 0, "b*": 1, "C*": 1}, "sunlight_absorbed_by_an_opaque_piece_percent": 45, "daylight_through_a_10_nm_film_percent": 27, "width_of_hyperbolic_range_eV": 0.0, "absorption_of_a_small_sphere_in_water_um2_per_um3": {"400 to 700 nm": 17, "700 to 1350 nm": 6.1}, "mean_interband_ε2_from_800_to_2500_nm": 31}, "structure": {"cell": {"a": 4.452, "c": 11.058}, "sites": [["La", "2g", 0, 0.5, 0.2483], ["Ir", "1a", 0, 0, 0], ["Ir", "1b", 0.5, 0.5, 0], ["Ir", "2g", 0, 0.5, 0.6373], ["In", "1c", 0.5, 0.5, 0.5], ["Sn", "1d", 0, 0, 0.5], ["Sn", "2g", 0, 0.5, 0.8717]], "relaxed_in": "r²SCAN", "starting_structure": "a calculated one from the Alexandria database"}, "ground_state": {"method": "r²SCAN", "program": "dft", "energy_above_hull_meV_per_atom": 13, "magnetic_order": "none"}, "notes_on_the_results": {"notes": ["The free electrons' plasma energy is 3.67 eV (4.0 across c and 2.8 along c). The plasmon is given for light polarised across c, where the crystal conducts best. That polarisation's ε₁ first rises through zero at 0.88 eV, but with an ε₂ of 22 that is too damped to count as a plasmon. The lowest zero that is sharp, or has little loss, is the plasmon at 13.78 eV.", "For light polarised across c, the ε₂ of the transitions between bands is already over 1 at 0.3 eV, the lowest energy that is looked at, so no onset is given. A clear window, in which it stays under 1 just above the plasmon, is looked for only where the plasmon lies under 5 eV.", "At 633 nm, depending on the polarisation, it reflects 50% across c and 46% along c, a contrast of 4 points.", "The absorption of a small sphere of it in water has no strong, clear peak between 0.5 and 5 eV, but rises to 49 μm² per μm³ by 5 eV. The sphere's plasmon needs ε₁ near −3.5 and a small ε₂.", "From 5.70 eV to 6.99 eV, ε₁ is negative for one polarisation and positive for another, and that is the widest of several such stretches. But to count as hyperbolic it has to be larger in size than ε₂ in both, and no such range is 0.05 eV wide. Within that stretch it comes nearest at 6.18 eV, where ε is 1.1 + 6.6i across c and −1.1 + 6.6i along c."]}, "run_times": {"this_property": ["r²SCAN single point with independent-particle optics (10 atoms, 294 k-points, 147-point k-mesh for the optics, 183 bands, k·p interpolation between the k-points): 95 s on 4 vCPUs (AMD EPYC)."]}}